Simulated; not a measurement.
{"formula": "Mg(IO3)2·4H2O", "space_group": "P2_1/c", "property": "effective masses", "method": {"name": "r²SCAN+rVV10 without spin–orbit coupling or phonons, as the bare bands' conductivity masses, averaged over each edge's carriers at 300 K", "program": "The DFT code and BoltzTraP2 26.3.1"}, "notes": ["A carrier's mass is the harmonic mean over directions.", "The distance to the next band is the least at one k-point, among the states within 0.1 eV of the edge.", "Spin–orbit coupling on its heavy atoms can change the masses markedly.", "Coordinates of k are in the reciprocal axes of the conventional cell.", "The remaining notes are on the crystal's structure and ground state.", "In a crystal of molecules, the gap in r²SCAN+rVV10 was typically 35 to 45% narrower than by G₀W₀ in our tests."], "caution": "Some of these results are doubtful; see the notes after them.", "structure": {"cell": {"a": 8.262, "b": 6.383, "c": 8.411, "beta": 100.2}, "sites": [["Mg", "2a", 0, 0, 0], ["H", "4e", 0.0089, 0.1176, 0.3132], ["H", "4e", 0.1572, -0.0043, 0.7585], ["H", "4e", 0.2662, 0.6182, 0.7255], ["H", "4e", 0.2765, 0.7261, 0.5567], ["I", "4e", 0.3413, 0.1842, 0.5346], ["O", "4e", 0.064, 0.5795, 0.2881], ["O", "4e", 0.1193, 0.2162, 0.485], ["O", "4e", 0.2343, 0.6039, 0.6081], ["O", "4e", 0.3432, 0.5748, 0.9412], ["O", "4e", 0.3542, 0.1086, 0.7438]], "relaxed_in": "r²SCAN+rVV10", "starting_structure": "a calculated one from the Materials Project"}, "values": {"electron_mass_mₑ": 2.5, "electron_masses_by_direction_mₑ": {"at 3° from c": 1.1, "along b": 6.1, "at 3° from the normal to the bc plane": 6.3}, "electron_density_of_states_mass_mₑ": 3.4, "effective_density_of_conduction_states_at_300_K_per_cm3": 1.6e+20, "conduction_bottom_at": "zone-boundary point k = (0.5, 0, 0)", "distance_to_the_next_conduction_band_eV": 0.12, "hole_mass_mₑ": 8.6, "hole_masses_by_direction_mₑ": {"at 3° from the normal to the bc plane": 4.8, "along b": 13, "at 3° from c": 17}, "hole_density_of_states_mass_mₑ": 9.4, "effective_density_of_valence_states_at_300_K_per_cm3": 7.3e+20, "valence_top_at": "Γ", "distance_to_the_next_valence_band_eV": 0.0}, "ground_state": {"method": "r²SCAN+rVV10", "program": "dft", "energy_above_hull_meV_per_atom": 1, "magnetic_order": "none"}, "notes_on_the_results": {"on_the_method": {"known_error": "We have no test on crystals of molecules or on bands as narrow as its holes', whose masses depend strongly on the functional, and whose real carriers often hop as small polarons."}}, "run_times": {"this_property": ["r²SCAN+rVV10 single point with band energies, 5 runs (42 atoms, 24 k-points): from 9 s (bands at 39 k-points) to 31 s (bands at 320 k-points) on 16 vCPUs (AMD EPYC), summing to 1.9 min.", "BoltzTraP2, band interpolation and Boltzmann transport (42 atoms, 14 bands, 542 irreducible k-points): 5 s on 4 vCPUs (Intel Xeon).", "Together these used 31 vCPU-minutes."]}}